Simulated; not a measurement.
{"formula": "Hg2Mo2O7", "space_group": "P2/c", "property": "relaxed structure and formation energy", "method": {"name": "r²SCAN", "program": "dft", "known_error": "On oxides and halides in our tests, it missed measured formation enthalpies by 0.07 eV per atom and volumes by 1% on average. Its competing phases and elements may have used any of our builds. Put on one zero, their energies agreed within 0.13 meV per atom in nine of ten, but about one magnetic run in fifty ended in another state."}, "notes": ["A learned potential took the relaxation's first steps, and DFT finished it. No distortion of lower symmetry was looked for, except any that an order of spins or orbitals brings, so the crystal may be unstable against one.", "The values with spin–orbit coupling rest on a further run, with no atom moved. All the others leave it out.", "The hull is built from a list of measured and predicted phases of these elements, in the same method. Most of those were relaxed by a learned potential and then loosely by DFT, which in a few left the potential's cell as it was.", "In our tests the cohesive energies of 22 transition metals missed by 0.4 eV per atom on average, and a compound carries its elements' errors in proportion.", "A label such as O1 counts that element's sites, in the structure's order.", "The formation energy is relative to solid Hg, bcc Mo and O₂ molecules.", "The gap in r²SCAN is typically 20 to 30% too narrow, by our tests."], "values": {"formation_energy_eV_per_atom": -1.634, "energy_above_hull_meV_per_atom": 0, "cohesive_energy_eV_per_atom": 4.55, "band_gap_eV": 2.52, "gap_is_direct": false, "least_direct_gap_eV": 2.7, "density_g_per_cm3": 6.98, "volume_Å3_per_atom": 15.24, "magnetic_order": "none", "formation_energy_with_spin_orbit_eV_per_atom": -1.631, "band_gap_with_spin_orbit_eV": 2.52, "least_direct_gap_with_spin_orbit_eV": 2.7, "dimensions_of_bonding": 3, "is_polar": false, "nearest_neighbours_Å": {"Mo–O": 1.71, "Hg–O": 2.11}, "neighbours": {"Hg": "2 O at 2.11 and 2.74 Å and 1 Hg at 2.55 Å [1 more O at 2.93 Å]", "Mo": "6 O (4 at 1.71 to 1.92 and 2 at 2.25 Å) [MoO₆ octahedron, uneven bonds, angles 73 to 104°]", "O1": "2 Mo at 1.90 Å (161° apart)", "O2": "1 Mo at 1.71 Å and 1 Hg at 2.74 Å (Mo–O–Hg 136°)", "O3": "2 Mo at 1.74 and 2.25 Å (170° apart)", "O4": "2 Mo at 1.92 and 2.25 Å and 1 Hg at 2.11 Å"}, "shortest_distances_of_other_pairs_Å": {"Mo–Mo": 3.32, "Hg–Mo": 3.61}, "lowest_mixture_of_other_formulas": [{"formula": "Hg2MoO4", "space_group": "C2/c", "share_of_atoms": 0.636, "formation_energy_eV_per_atom": -1.379, "structure_is_from": "the Materials Project"}, {"formula": "MoO3", "space_group": "P2_1/c", "share_of_atoms": 0.364, "formation_energy_eV_per_atom": -2.069, "structure_is_from": "the Materials Project"}], "energy_above_that_mixture_meV_per_atom": -4}, "structure": {"cell": {"a": 6.028, "b": 3.982, "c": 14.442, "beta": 104.71}, "sites": [["Hg", "4g", 0.1447, 0.1638, 0.0635], ["Mo", "4g", 0.3109, 0.4717, 0.8158], ["O", "2e", 0, 0.4501, 0.25], ["O", "4g", 0.294, 0.467, 0.4312], ["O", "4g", 0.3099, 0.0363, 0.8042], ["O", "4g", 0.3656, 0.4604, 0.1688]], "relaxed_in": "r²SCAN", "before_relaxation": {"source": "a calculated one from the Materials Project", "space_group": "P2/c", "cell": {"a": 6.033, "b": 3.973, "c": 14.449, "beta": 104.63}, "sites": [["Hg", "4g", 0.1453, 0.1647, 0.0637], ["Mo", "4g", 0.3106, 0.4647, 0.8155], ["O", "2e", 0, 0.4574, 0.25], ["O", "4g", 0.294, 0.4747, 0.4307], ["O", "4g", 0.3098, 0.029, 0.8039], ["O", "4g", 0.3657, 0.4685, 0.1688]]}}, "notes_on_the_results": {"notes": ["Through its 6 O, Mo shares an edge with 1 Mo, and corners with 3 Mo (Mo–O–Mo 161 to 170°). That count leaves out Hg.", "The MoO₃ in the mixture lies 28 meV per atom below a measured form, which is in space group Pnma (COD 9014987).", "Another structure of this formula, one from the Materials Project in space group P-1, lies 3 meV per atom below the crystal, which counts as a tie, and has nearly the same volume.", "The relaxed crystal is itself among the listed phases, one from the Materials Project, and the Materials Project or the COD lists a sample in its space group.", "No moments survive from a start with parallel spins.", "The band gap is indirect, from the zone-boundary point k = (0, 0.5, 0) to a point near k = (0.33, 0, −0.17). The least direct gap lies at the zone-boundary point k = (0.5, 0.5, 0). Here k is in the reciprocal axes of the conventional cell."]}, "run_times": {"relaxation_and_ground_state": ["The learned potential PET-MAD, first guess at the structure, which DFT may not use (22 atoms): 14 s on 4 vCPUs (AMD EPYC).", "r²SCAN single point, 3 runs (22 atoms): from 9 s (24 k-points) to 27 s (120 k-points) on 4 vCPUs, summing to 62 s.", "r²SCAN relaxation (22 atoms, 36 k-points, 8 steps): 39 s on 4 vCPUs (Intel Xeon 6975P-C).", "r²SCAN single point with band energies, 2 runs (22 atoms, 36 k-points): 29 s (bands at 32 k-points) and 35 s (bands at 68 k-points) on 4 vCPUs (Intel Xeon).", "r²SCAN+SOC single point with band energies (22 atoms, 24 k-points, bands at 13 k-points): 72 s on 4 vCPUs (Intel Xeon 6975P-C).", "Together these used 17 vCPU-minutes."]}}